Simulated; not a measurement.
{"formula": "Rh2Cu3Zn3", "space_group": "Pmmm", "property": "electron–phonon coupling and superconductivity", "method": {"name": "Harmonic phonons and their coupling to the electrons by linear response in r²SCAN, without spin–orbit coupling, and then the isotropic Eliashberg equations, with an assumed μ* of 0.13, the conventional value (arXiv:cond-mat/9604124), which we take at the phonons' root mean square energy", "program": "dft", "known_error": "In our tests on 39 superconductors it gave 0.3 to 5.5 times the measured transition temperature, and typically 1.3 times, on 20 its λ was typically 1.5 times the value inferred from experiment, and a few metals that hardly superconduct, or don't, got transitions of up to 12 K."}, "notes": ["The mesh of phonons stands for a supercell 11 Å wide. The electrons' smearing of 0.4 eV, with which the phonons were calculated, can hide a weak charge-density wave. For the sums over the Fermi surface, the phonons and their coupling were interpolated onto a much denser mesh.", "A transition temperature of zero means that none was found down to 0.1 K."], "structure": {"cell": {"a": 3.751, "b": 3.847, "c": 7.038}, "sites": [["Rh", "2q", 0, 0, 0.2527], ["Cu", "1e", 0, 0.5, 0], ["Cu", "2t", 0.5, 0.5, 0.2449], ["Zn", "1b", 0.5, 0, 0], ["Zn", "1d", 0.5, 0, 0.5], ["Zn", "1g", 0, 0.5, 0.5]], "relaxed_in": "r²SCAN", "starting_structure": "a calculated one from the Alexandria database"}, "values": {"electron_phonon_coupling_lambda": 0.17, "lambda_by_the_element_that_moves": {"Rh": 0.06, "Cu": 0.06, "Zn": 0.06}, "three_lowest_branches_share_of_lambda_percent": 36, "most_strongly_coupled_share_of_the_zone_that_gives_half_of_lambda_percent": 41, "superconducting_temperature_K": 0.0, "superconducting_temperature_at_other_mu_star_K": {"0.10": 0, "0.16": 0}, "superconducting_temperature_anisotropic_K": 0.0, "sommerfeld_coefficient_with_phonon_enhancement_mJ_per_K2_per_mol_of_formula_units": 5.8, "states_of_both_spins_at_fermi_level_per_eV_per_atom": 0.26, "plasma_energy_eV": 5.3, "root_mean_square_fermi_speed_1e6_m_per_s": 0.72, "coupling_weighted_logarithmic_mean_phonon_energy_meV": 15, "coupling_weighted_root_mean_square_phonon_energy_meV": 17, "lambda_times_mean_square_phonon_energy_meV2": 50, "phonon_energy_below_which_half_of_lambda_lies_meV": 15, "highest_phonon_energy_meV": 33}, "ground_state": {"method": "r²SCAN", "program": "dft", "energy_above_hull_meV_per_atom": 9, "magnetic_order": "none"}, "notes_on_the_results": {"notes": ["With an eighth of the points on the mesh for the Fermi surface, λ comes out 2% lower. The full mesh's density of states is within 3% of the converged one. The phonons' own mesh wasn't refined. At q = (0, 0.5, 0), q = (0, 0.5, 0.5), q = (0.5, 0, 0), q = (0.5, 0, 0.5), q = (0.5, 0.5, 0) and q = (0.5, 0.5, 0.5) in the reciprocal axes of the cell that is given, where a distortion would double the primitive cell, the phonons are merely interpolated, so an instability there could be missed."]}, "run_times": {"this_property": ["r²SCAN single point, 2 runs (8 atoms): 8 s (90 k-points) and 31 s (810 k-points) on 4 vCPUs (Intel Xeon).", "r²SCAN relaxation (8 atoms, 392 k-points, 5 steps): 5 s on 16 vCPUs (AMD EPYC).", "r²SCAN DFPT electron–phonon coupling with its ground state, Boltzmann resistivity and Eliashberg equations (8 atoms, 486 k-points, 18-point q-mesh, 9,216-point fine k- and q-mesh): 44 min on 60 vCPUs (Intel Xeon).", "Together these used 45 vCPU-hours."]}}